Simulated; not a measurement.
{"formula": "Sc2Hf2O7", "space_group": "C2/m", "property": "elastic stiffness", "method": {"name": "r²SCAN, from the stresses under small strains with the atoms relaxed, at 0 K", "program": "dft", "known_error": "In our tests of r²SCAN on semiconductors and insulators without moments, the bulk modulus was typically 6% from the measured one (167 crystals), and the shear modulus 4%, mostly too high (57)."}, "notes": ["The values leave out spin–orbit coupling.", "The remaining notes are on the crystal's structure and ground state.", "The gap in r²SCAN is typically 20 to 30% too narrow, by our tests."], "caution": "Some of these results are doubtful; see the notes after them.", "values": {"bulk_modulus_GPa": null, "shear_modulus_GPa": null, "young_modulus_GPa": null, "poisson_ratio": null, "elastically_stable": null, "elastic_constants_GPa": null, "density_g_per_cm3": 5.82}, "structure": {"cell": {"a": 6.655, "b": 8.94, "c": 5.448, "beta": 100.46}, "sites": [["Sc", "4g", 0, 0.3106, 0], ["Hf", "4i", 0.2584, 0, 0.3964], ["O", "2c", 0, 0, 0.5], ["O", "4i", 0.443, 0, 0.7411], ["O", "8j", 0.2284, 0.1831, 0.1952]], "relaxed_in": "r²SCAN", "starting_structure": "a calculated one from the Alexandria database"}, "ground_state": {"method": "r²SCAN", "program": "dft", "energy_above_hull_meV_per_atom": 169, "magnetic_order": "none"}, "notes_on_the_results": {"notes": ["A strain of about 1% moves atoms by up to 0.16 Å, too far for the stresses to be taken as linear in it, so there are no reliable elastic constants. The crystal is very soft along that motion, or unstable. Atoms of the site O3, counting that element's sites in the structure's order, move furthest, one of them roughly along [01−1], under the strain ε₂ = −1%, ε₄ = +1.5% (x along a and y in the plane of a and b).", "A linear fit to the stresses all the same gives, in GPa, C₁₁ = 295, C₁₂ = 106, C₁₃ = 101, C₂₂ = 118, C₂₃ = 70.4, C₃₃ = 202, C₄₄ = −25.8, C₅₅ = 50.7, C₆₆ = 43.1, C₁₅ = −7.0, C₂₅ = 28.2, C₃₅ = 2.1, C₄₆ = 30.5 (atoms relaxed under strains of about 1%, x along a and y in the plane of a and b). By those the crystal would be mechanically unstable, but such a fit can't show that it is. These numbers may be far off, and don't count as results."]}, "run_times": {"this_property": ["r²SCAN relaxation in a fixed cell for the elastic constants, 8 runs (11 atoms, 120 k-points): from 12 s (5 steps) to 30 s (7 steps) on 16 vCPUs (AMD EPYC), summing to 2.4 min."]}}